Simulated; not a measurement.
{"formula": "Cs2HPO4·2H2O", "space_group": "P2_1/c", "property": "relaxed structure and formation energy", "method": {"name": "r²SCAN", "program": "dft", "known_error": "On oxides and halides in our tests, it missed measured formation enthalpies by 0.07 eV per atom and volumes by 1% on average. Its competing phases and elements may have used one too. Put on one zero, their energies agreed within 0.13 meV per atom in nine of ten, but about one magnetic run in fifty ended in another state."}, "notes": ["The hull is built from a list of measured and predicted phases of these elements, in the same method. Most of those were relaxed by a learned potential and then loosely by DFT, which in a few left the potential's cell as it was.", "The formation energy leaves out zero-point energy, which matters with so much hydrogen.", "A label such as Cs1 counts that element's sites, in the structure's order.", "The formation energy is relative to bcc Cs, H₂ molecules, black P (measured enthalpies usually start from red P or else from white P, which lies higher) and O₂ molecules.", "Our list of phases has no other structure of this formula, so none was compared.", "The gap in r²SCAN is typically 20 to 30% too narrow, by our tests."], "values": {"formation_energy_eV_per_atom": -1.72, "energy_above_hull_meV_per_atom": 0, "cohesive_energy_eV_per_atom": 4.11, "band_gap_eV": 5.48, "gap_is_direct": false, "least_direct_gap_eV": 5.5, "density_g_per_cm3": 3.47, "volume_Å3_per_atom": 13.62, "magnetic_order": "none", "dimensions_of_bonding": 3, "is_polar": false, "nearest_neighbours_Å": {"H–O": 0.98, "P–O": 1.53, "Cs–O": 3.02}, "neighbours": {"Cs1": "8 O at 3.02 to 3.28 Å [2 more O at 3.87 to 3.89 Å]", "Cs2": "12 O at 3.16 to 3.60 Å", "H1, H2, H4 and H5": "1 O at 0.98 Å, facing 1 O at 1.77 to 1.79 Å (O–H···O 161 to 165°)", "H3": "1 O at 1.01 Å, facing 1 O at 1.58 Å (O–H···O 175°)", "P": "4 O (3 at 1.53 and 1 at 1.62 Å)", "O1, O2 and O6": "1 P at 1.53 Å and 3 Cs at 3.02 to 3.60 Å", "O3 and O4": "2 H at 0.98 Å (107° apart) and 4 Cs at 3.13 to 3.25 Å", "O5": "1 H at 1.01 Å, 1 P at 1.62 Å and 3 Cs (1 at 3.08, 1 at 3.30 and 1 at 3.52 Å)"}, "shortest_distances_of_other_pairs_Å": {"Cs–P": 3.9}, "lowest_mixture_of_other_formulas": [{"formula": "Cs3(HPO4)(H2PO4)", "space_group": "Cm", "share_of_atoms": 0.571, "formation_energy_eV_per_atom": -2.09, "structure_is_by_analogy": true}, {"formula": "CsOH·3H2O", "space_group": "P2_1/c", "share_of_atoms": 0.429, "formation_energy_eV_per_atom": -1.189, "structure_is_from": "the Materials Project"}], "energy_above_that_mixture_meV_per_atom": -17}, "measured": ["Measured at 100 K: a = 7.476 Å, b = 14.190 Å, c = 7.954 Å and β = 116.88° (Stöger and Weil, Acta Crystallographica C, 2013; COD 2019423). The relaxed volume is 1.3% larger. In the measured cell, the relaxed fractional coordinates put every atom but H within 0.03 Å of its measured place, and every H within 0.20 Å. A measured place of H is often rough, above all where it was found with X-rays, which hardly see H and put it too near the atom that it is bonded to.", "Measured: volume 13.44 Å³/atom (100 K, diffraction)."], "structure": {"cell": {"a": 7.55, "b": 14.189, "c": 8.009, "beta": 117.29}, "sites": [["Cs", "4e", 0.241, 0.2318, 0.2452], ["Cs", "4e", 0.2488, 0.5813, 0.7546], ["H", "4e", 0.138, 0.0789, 0.4554], ["H", "4e", 0.1935, 0.0213, 0.8795], ["H", "4e", 0.2728, 0.7352, 0.4812], ["H", "4e", 0.3105, 0.0241, 0.6228], ["H", "4e", 0.3638, 0.0764, 0.049], ["P", "4e", 0.2472, 0.6439, 0.2396], ["O", "4e", 0.0871, 0.5842, 0.2557], ["O", "4e", 0.1557, 0.7143, 0.0769], ["O", "4e", 0.2228, 0.0792, 0.9554], ["O", "4e", 0.2792, 0.0828, 0.5493], ["O", "4e", 0.3596, 0.7041, 0.4314], ["O", "4e", 0.4129, 0.5849, 0.2329]], "relaxed_in": "r²SCAN", "before_relaxation": {"source": "a measured one from the Crystallography Open Database", "space_group": "P2_1/c", "cell": {"a": 7.476, "b": 14.19, "c": 7.954, "beta": 116.88}, "sites": [["Cs", "4e", 0.242, 0.2318, 0.2465], ["Cs", "4e", 0.248, 0.5811, 0.7543], ["H", "4e", 0.165, 0.0765, 0.46], ["H", "4e", 0.188, 0.033, 0.881], ["H", "4e", 0.282, 0.7271, 0.473], ["H", "4e", 0.316, 0.0332, 0.617], ["H", "4e", 0.343, 0.0766, 0.038], ["P", "4e", 0.2467, 0.6448, 0.2406], ["O", "4e", 0.0868, 0.5851, 0.2582], ["O", "4e", 0.1533, 0.7148, 0.0778], ["O", "4e", 0.2218, 0.0803, 0.9544], ["O", "4e", 0.2811, 0.0835, 0.5516], ["O", "4e", 0.3591, 0.705, 0.431], ["O", "4e", 0.4121, 0.5866, 0.2304]]}}, "notes_on_the_results": {"notes": ["DFT reaches this structure both by itself and after a learned potential has taken the relaxation's first steps. No distortion of lower symmetry was looked for, except any that an order of spins or orbitals brings, so the crystal may be unstable against one.", "The relaxed crystal is itself among the listed phases, one from the Materials Project, and the Materials Project or the COD lists a sample in its space group.", "No moments survive from a start with parallel spins.", "The band gap is indirect, from a point near k = (0.4, 0, −0.33) to Γ. The least direct gap lies at Γ. Here k is in the reciprocal axes of the conventional cell."]}, "run_times": {"relaxation_and_ground_state": ["The learned potential PET-MAD, first guess at the structure, which DFT may not use (56 atoms): 20 s on 4 vCPUs (Intel Xeon).", "r²SCAN single point, 3 runs (56 atoms): from 24 s (60 k-points) to 25 s (18 k-points, spin-polarised) on 16 vCPUs (AMD EPYC), summing to 74 s.", "r²SCAN relaxation, 2 runs (56 atoms): 23 s (8 k-points, 9 steps) and 35 s (18 k-points, 8 steps) on 16 vCPUs (AMD EPYC).", "r²SCAN single point with band energies, 2 runs (56 atoms, 18 k-points): 23 s (bands at 21 k-points) and 51 s (bands at 81 k-points) on 16 vCPUs (AMD EPYC).", "Together these used 56 vCPU-minutes."]}}